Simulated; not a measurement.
{"film": "amorphous SiOₓ with x = 1.75", "guest": "Be", "charge": "0", "method": "Plane-wave PAW DFT in our DFT code, at Γ, in fixed periodic cells with one added atom of the guest. Many starts were proposed by a learned potential, and r²SCAN found every structure here, with a cutoff of 330 eV, coarse grids and a held total spin. Energies are single points at those structures, with a free spin and the program's search for lower electronic states, in r²SCAN, r²SCAN+rVV10 and PBEsol at 570 eV, and in HSE06 and DD-PBE0 at 510 eV. (The cutoffs are smooth, and the program's warnings quote their upper ends, 10% higher.) Another method may prefer another site, spin or path than r²SCAN's. DD-PBE0 is PBE0 with 1/ε∞ of exact exchange, here 0.43. A full shell with a wide gap was tested for a magnetic state only in r²SCAN. There is no spin–orbit coupling, and no thermal or zero-point term. A cell's highest filled and lowest empty Kohn–Sham levels are given where they lie at the guest, shifted for its images, which can put them outside the gap.", "cells": "The film is modelled by 5 periodic cells, with no surface, which were chosen from 12 for a low energy and a wide gap. Each was built from chosen groups, with no dangling bond, by Wooten, Winer and Weaire's bond switching on our own rough springs, at a chosen 2.2 g/cm³, so its chemistry is assumed, and a deposited film has more defects. The learned potential PET-MAD-S 1.6 then relaxed each, with or without a brief anneal, and kept whichever of 30 or more local disturbances lowered it, and r²SCAN+rVV10 relaxed it to zero stress. This record uses 2 of them.", "check_against_measurements": "This film and charge haven't been checked. In the method's main check, which it missed, singly charged ions' barriers in SiO₂ and As₂Se₃ were about a quarter too low. Six looser comparisons were from 56% too low to 31% too high, and four disputed or doubtful measurements were missed by factors of 2 to 9.", "known_errors": "Cells' barriers scatter by a median 21% of their mean. A missed chain leaves a barrier too high, and a missed site too low. Searched twice as hard from another seed, 11 barriers under 2.8 eV moved by a mean of 7% (37% at worst). Higher ones are usually too high: 11 moved by a mean of 12% (39% at worst), mostly downwards. The RPA, at r²SCAN's structures, differed from 113 full shells' barriers by a mean of 4%, and VASP's r²SCAN from 14 barriers by 1%. In cells four times as large, 9 barriers at charge +1 moved by a mean of 1.4%, and 3 other saddles weren't found again. Real films have rarer and deeper traps, and other defects, than a few small cells do.", "film_alone": {"atoms_in_a_cell": {"Si": 40, "O": 70}, "density_g_per_cm3": 2.28, "r²SCAN_permittivity_at_Γ_as_a_median_of_three_cells": {"static": 4.16, "optical": 2.35}, "gap_at_Γ_eV": {"r²SCAN": 4.88, "r²SCAN+rVV10": 4.83, "PBEsol": 4.38, "HSE06": 5.78, "DD-PBE0": 8.06}}, "definitions": "A cell's barrier is the highest top on the lowest chain of hops found that takes the guest from its lowest site to a site at least 10 Å away, and counts from the lowest site. The search, in r²SCAN, pulled the guest from the low sites in many directions, ran elastic bands between some of them, converged the saddles that mattered, and relaxed to both sides of each. The other methods were run only at the first site and r²SCAN's one or two highest tops, so they can miss their own highest. It's that atom's own barrier, with no field and no other defect. The charge is the whole cell's, and the barrier has no correction for its images. The film's strain energy is that of its atoms as they stand, with the guest taken away, over the untouched film. Its lasting change compares the last site with the first, each emptied and relaxed. Two of the film's atoms count as bonded up to 0.33 Å over their covalent radii's sum, unless both are Si, Ge, B or P and they share two or more N, O or C neighbours. A bond is listed as broken or made only if their distance also changes by over 0.5 Å, and a metal's contacts with metals, Si or Ge aren't listed.", "this_charge's_mean_energy_over_the_stablest_at_mid-gap_eV": {"r²SCAN": 0.0, "HSE06": 0.0}, "mean_barrier_eV": {"r²SCAN": 3.38, "r²SCAN+rVV10": 3.32, "PBEsol": 3.26, "HSE06": 3.48, "DD-PBE0": 3.57}, "methods_spread_percent_of_r²SCAN's": 9, "methods_agree_on_the_cells'_order": true, "rates": {"about": "log₁₀ of the rate a second of such a move, from each method's mean barrier, with an assumed prefactor of 10¹³ a second, no field, and the film and the charge unchanged. An error of 0.2 eV is 1.5 powers of ten at 400 °C.", "100 °C": {"r²SCAN": -32.7, "r²SCAN+rVV10": -31.8, "PBEsol": -31.0, "HSE06": -34.0, "DD-PBE0": -35.2, "r²SCAN's_slowest_and_fastest_cells": [-39.2, -26.2]}, "400 °C": {"r²SCAN": -12.3, "r²SCAN+rVV10": -11.9, "PBEsol": -11.4, "HSE06": -13.1, "DD-PBE0": -13.7, "r²SCAN's_slowest_and_fastest_cells": [-15.9, -8.7]}}, "by_cell": {"cell 1": {"search": "4 paths that a learned potential proposed, 734 pulls (152 of them drawing together atoms of the film that had lost a bond) and 20 bands met 399 sites and 48 converged saddles, in 32,377 force calls, of which the last 3,777 gained little or nothing.", "barrier_eV": {"r²SCAN": 3.87, "r²SCAN+rVV10": 3.78, "PBEsol": 3.8, "HSE06": 3.97, "DD-PBE0": 4.0}, "r²SCAN": {"lowest_site": {"film's_bonds_changed": {"broken": {"Si–O": 2}, "made": {"Si–Si": 1}}, "neighbours_Å": "O 1.48, O 1.49, O 1.84, O 1.87", "cell's_moment_μB": 0, "film's_strain_energy_eV": 9.1, "atoms_within_3.6_Å_of_the_guest_xyz": "O -0.38 -0.17 1.42; O 0.83 -0.93 -0.82; O 0.65 1.71 -0.20; O -1.48 0.77 -0.85; Si -0.76 2.24 -0.85; Si 1.86 -1.98 -0.21; Si -0.46 -0.39 2.98; Si 2.00 2.39 0.48; Si -3.07 0.25 -0.79; O 1.42 -2.57 1.25; O -1.71 -2.65 -0.58; O 3.31 -1.24 0.04"}, "highest_top": {"distance_from_the_lowest_site_Å": 4.9, "film's_bonds_changed_since_then": {"broken": {"Si–Si": 1}, "made": {"Si–O": 2}}, "neighbours_Å": "O 1.58", "cell's_moment_μB": 0.0, "guest's_Hirshfeld_moment_μB": 0.18, "highest_filled_level": {"over_the_film's_valence_edge_eV": 2.74, "share_on_the_guest": 0.54}, "film's_strain_energy_eV": 1.07, "atoms_within_3.6_Å_of_the_guest_xyz": "O -1.54 0.19 0.31; Si -1.68 1.53 -0.84; O 0.28 -2.25 1.18; Si -2.58 -0.14 1.60; O -1.91 0.85 -2.28; O -1.58 -0.87 2.59; O -0.85 2.92 -0.89; Si -0.55 -2.11 2.58; O -1.47 -1.82 -2.49"}, "hops": [{"top_eV": 3.4, "neighbours_at_the_top_Å": "O 1.45, O 1.53, O 2.19", "next_site_eV": 1.61, "neighbours_there_Å": "O 1.44, O 1.56, O 1.57", "guest_moves_Å": 3.1, "film's_largest_move_Å": 2.7, "lesser_sites_passed": 4}, {"top_eV": 3.51, "neighbours_at_the_top_Å": "O 1.46, O 1.52, O 1.77", "next_site_eV": 2.46, "neighbours_there_Å": "O 1.49, O 1.83, Si 2.24", "guest_moves_Å": 2.4, "film's_largest_move_Å": 1.9, "lesser_sites_passed": 1}, {"top_eV": 3.87, "neighbours_at_the_top_Å": "O 1.58", "next_site_eV": 2.3, "neighbours_there_Å": "O 1.48, O 1.73, Si 2.17", "guest_moves_Å": 6.1, "film's_largest_move_Å": 1.6, "lesser_sites_passed": 3}, {"top_eV": 3.58, "neighbours_at_the_top_Å": "O 1.58, O 1.65", "next_site_eV": 0.89, "neighbours_there_Å": "O 1.46, O 1.56, O 1.59", "guest_moves_Å": 3.1, "film's_largest_move_Å": 1.6, "lesser_sites_passed": 3}, {"top_eV": 3.23, "neighbours_at_the_top_Å": "O 1.46, O 1.60, O 1.70", "next_site_eV": 1.52, "neighbours_there_Å": "O 1.47, O 1.50, O 1.72", "guest_moves_Å": 2.9, "film's_largest_move_Å": 1.5, "lesser_sites_passed": 3}, {"top_eV": 3.45, "top_is": "the highest point of a pull or a band, as no saddle converged", "neighbours_at_the_top_Å": "O 1.53, O 1.65, O 1.94, O 1.95", "next_site_eV": 0.97, "neighbours_there_Å": "O 1.45, O 1.80, Si 2.13", "guest_moves_Å": 2.7, "film's_largest_move_Å": 1.3, "lesser_sites_passed": 2}], "film's_bonds_changed_at_the_end": {"broken": {"Si–Si": 1, "Si–O": 1}, "made": {"Si–O": 2}}, "lasting_change_in_the_film_eV": 0.0}}, "cell 2": {"search": "10 paths that a learned potential proposed, 841 pulls (122 of them drawing together atoms of the film that had lost a bond) and 26 bands met 319 sites and 76 converged saddles, in 30,911 force calls, of which the last 7,536 gained little or nothing.", "barrier_eV": {"r²SCAN": 2.9, "r²SCAN+rVV10": 2.86, "PBEsol": 2.71, "HSE06": 2.99, "DD-PBE0": 3.13}, "r²SCAN": {"lowest_site": {"film's_bonds_changed": {"broken": {"Si–O": 1}}, "neighbours_Å": "O 1.47, O 1.78, O 2.16, Si 2.21", "cell's_moment_μB": 0, "highest_filled_level": {"over_the_film's_valence_edge_eV": 0.27, "share_on_the_guest": 0.25}, "film's_strain_energy_eV": 6.29, "atoms_within_3.6_Å_of_the_guest_xyz": "O 0.97 1.04 -0.36; O -0.55 0.20 1.69; O -1.77 1.23 -0.18; Si -0.02 -1.99 -0.96; Si -1.95 1.08 1.44; Si 1.38 1.48 -1.82; Si 0.65 -0.40 2.70; O 2.06 -0.24 1.92; O 0.41 0.80 -2.95; O -1.47 -2.74 -0.77; O 0.15 -2.00 -2.61; O 1.19 -3.06 -0.50; O 0.31 -1.95 2.94; Si -2.55 2.07 -1.38"}, "highest_top": {"distance_from_the_lowest_site_Å": 6.1, "film's_bonds_changed_since_then": {"broken": {"Si–O": 1}, "made": {"Si–O": 1}}, "neighbours_Å": "O 1.42, O 1.55", "cell's_moment_μB": 0, "film's_strain_energy_eV": 8.17, "atoms_within_3.6_Å_of_the_guest_xyz": "O 0.43 -0.51 -1.25; O 0.70 0.77 1.15; O -0.47 -2.19 0.92; Si 1.62 -0.38 2.07; Si 1.82 -1.26 -1.57; O -2.10 -0.54 1.80; Si 1.16 -2.41 1.03; Si 0.45 2.41 1.63; O 1.92 -2.42 -0.37; O -1.12 2.48 1.85; Si -1.67 -2.11 2.05; O 0.86 3.31 0.39; O 3.14 -0.33 -1.40; O 1.86 2.31 -1.83"}, "hops": [{"top_eV": 2.35, "neighbours_at_the_top_Å": "O 1.47, O 1.49, Si 2.27, Si 2.30", "next_site_eV": 0.04, "neighbours_there_Å": "O 1.46, O 1.69, Si 2.18", "guest_moves_Å": 1.6, "film's_largest_move_Å": 1.6, "lesser_sites_passed": 1}, {"top_eV": 2.12, "neighbours_at_the_top_Å": "O 1.46, O 1.72, Si 2.02", "next_site_eV": 1.22, "neighbours_there_Å": "O 1.44, O 1.80, Si 2.20", "guest_moves_Å": 2.1, "film's_largest_move_Å": 1.9, "lesser_sites_passed": 2}, {"top_eV": 2.14, "top_is": "the highest point of a pull or a band, as no saddle converged", "neighbours_at_the_top_Å": "O 1.49, Si 2.04", "next_site_eV": 0.74, "neighbours_there_Å": "O 1.48, O 1.52, O 1.66", "guest_moves_Å": 3.8, "film's_largest_move_Å": 2.4, "lesser_sites_passed": 2}, {"top_eV": 2.9, "neighbours_at_the_top_Å": "O 1.42, O 1.55", "next_site_eV": 0.78, "neighbours_there_Å": "O 1.45, O 1.51, O 1.69", "guest_moves_Å": 3.1, "film's_largest_move_Å": 1.4, "lesser_sites_passed": 2}, {"top_eV": 2.35, "neighbours_at_the_top_Å": "O 1.50, O 1.57, O 1.75", "next_site_eV": 0.68, "neighbours_there_Å": "O 1.45, O 1.57, O 1.59", "guest_moves_Å": 1.5, "film's_largest_move_Å": 2.2, "lesser_sites_passed": 2}, {"top_eV": 2.66, "neighbours_at_the_top_Å": "O 1.40, O 1.55", "next_site_eV": 2.05, "neighbours_there_Å": "O 1.47, O 1.59, O 1.64", "guest_moves_Å": 5.0, "film's_largest_move_Å": 2.7, "lesser_sites_passed": 5}], "film's_bonds_changed_at_the_end": {"broken": {"Si–Si": 1, "Si–O": 2}, "made": {"Si–O": 3, "Si–Si": 1}}, "lasting_change_in_the_film_eV": 1.96}}}, "doubts": ["Some of these results are doubtful; see the notes after them."], "notes_on_the_results": {"doubts": ["At the highest top in cell 2, in r²SCAN, r²SCAN+rVV10 and PBEsol, an electron lies in the film, away from the guest.", "In cell 2 the guest leaves the film damaged, so a lower way probably exists, which may be a collective one."]}, "run_times": ["further relaxations at one charge, in r²SCAN at the searches' cutoff, in our DFT code, 2 runs (111 atoms): 60 to 76 s each on one H100.", "a stretch of the search for hops, in r²SCAN at the searches' cutoff, in our DFT code, 5 runs (111 atoms): 556 to 2,747 s each on one H100.", "searches for saddles and their ends with a learned potential, and not DFT, 4 runs (111 atoms): 198 to 322 s each on one shared H100.", "saddles from proposed paths, in r²SCAN at the searches' cutoff, in our DFT code, 2 runs (111 atoms): 110 to 151 s each on one H100.", "bands that could complete a lower chain, in r²SCAN at the searches' cutoff, in our DFT code, 3 runs (111 atoms): 34 to 64 s each on one H100.", "single points in r²SCAN, with the search for lower states, in our DFT code, 7 runs (110 to 111 atoms): 88 to 585 s each on 8 vCPUs (AMD EPYC 9755).", "single points in r²SCAN, then r²SCAN+rVV10, then PBEsol, with the search for lower states, in our DFT code, 4 runs (111 atoms): 77 to 696 s each on 8 vCPUs (AMD EPYC 9755).", "single points in HSE06, then DD-PBE0, with the search for lower states, in our DFT code, 4 runs (111 atoms): 14 to 39 s each on one H100.", "relaxations of the film with the guest taken out, in r²SCAN at the searches' cutoff, in our DFT code, 2 runs (110 atoms): 293 to 346 s each on 4 vCPUs (AMD EPYC 9755)."]}